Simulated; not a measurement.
{"formula": "NbCrB3", "space_group": "Cmcm", "property": "electric field gradients and quadrupole couplings", "method": {"name": "r²SCAN", "program": "dft", "known_error": "In our tests on 74 crystals, none a known magnet or with a U, 83 quadrupole couplings lay typically 10% from the measured ones, but small ones can be far off, and in four salts with nearly degenerate d orbitals Fe's Mössbauer splittings were mostly 1.6 to 3 times too large."}, "notes": ["The gradients are for atoms at rest. Vzz is the tensor's principal value of largest size. A coupling is the size of eQVzz/h, for the isotope's tabulated quadrupole moment Q (Stone, IAEA, INDC(NDS)-0833, 2021). A site's number counts its element's sites in the structure's order.", "The gradients are those of the magnetic state, whose order, uneven filling of the orbitals or slight distortion can give a site a gradient or an asymmetry that the structure's symmetry forbids. Where it makes a site's atoms differ, the largest is given. An NQR line leaves out the hyperfine field of that order, which would split it.", "The remaining notes are on the crystal's structure and ground state.", "r²SCAN puts the magnetic metals Cr, Fe and Co too low in energy beside many of their compounds, so one that has been made can seem unstable, most of all where that element is among its competing phases.", "A non-collinear magnetic order, of which none was calculated, may be lower.", "r²SCAN can give a metal moments that are too large, or that the real one lacks, and can choose the wrong order."], "caution": "Some of these results are doubtful; see the notes after them.", "structure": {"cell": {"a": 3.247, "b": 18.464, "c": 3.032}, "sites": [["Nb", "4c", 0, 0.0735, 0.25], ["Cr", "4c", 0, 0.7948, 0.25], ["B", "4c", 0, 0.3754, 0.25], ["B", "4c", 0, 0.4755, 0.25], ["B", "4c", 0, 0.6758, 0.25]], "relaxed_in": "r²SCAN", "starting_structure": "a guess, made by putting other elements into a known structure and scaling its cell"}, "values": {"sites": {"Nb": {"Vzz_1e21_V_per_m2": 4.88, "asymmetry": 0.56, "isotope": "93Nb", "quadrupole_coupling_size_MHz": 37.8, "highest_NQR_line_MHz": 6.13}, "Cr": {"Vzz_1e21_V_per_m2": 2.44, "asymmetry": 0.99, "isotope": "53Cr", "quadrupole_coupling_size_MHz": 8.85, "highest_NQR_line_MHz": 5.1}, "B1": {"Vzz_1e21_V_per_m2": 0.25, "asymmetry": 0.4, "Vzz_axis": "towards a neighbouring B", "isotope": "11B", "quadrupole_coupling_size_MHz": 0.25, "highest_NQR_line_MHz": 0.128}, "B2": {"Vzz_1e21_V_per_m2": 0.14, "asymmetry": 0.94, "Vzz_axis": "along b (towards a neighbouring B)", "isotope": "11B", "quadrupole_coupling_size_MHz": 0.135, "highest_NQR_line_MHz": 0.077}, "B3": {"Vzz_1e21_V_per_m2": -0.13, "asymmetry": 0.59, "Vzz_axis": "towards a neighbouring B", "isotope": "11B", "quadrupole_coupling_size_MHz": 0.128, "highest_NQR_line_MHz": 0.068}}}, "ground_state": {"method": "r²SCAN", "program": "dft", "energy_above_hull_meV_per_atom": 4, "magnetic_order": "antiferromagnetic"}, "notes_on_the_results": {"notes": ["By Löwdin's projections, B1's p orbital along the axis of Vzz holds 0.83 electrons, and the two across it 0.89 each on average; B2's p orbital along the axis of Vzz holds 0.83 electrons, and the two across it 0.88 each on average; B3's p orbital along the axis of Vzz holds 0.87 electrons, and the two across it 0.89 each on average. These counts move charge from anions to cations, so they compare only between sites with like neighbours, and to about 0.03 electron. In our tests an imbalance of under 0.2 electron followed the gradient poorly.", "At Nb and Cr, a coarser mesh of k-points may change the gradient by up to a quarter, or by 0.04 × 10²¹ V/m² where it is small.", "Where the asymmetry is near 1, Vzz's sign and axis say little."]}, "run_times": {"this_property": ["r²SCAN single point with electric field gradients, 2 runs (20 atoms, spin-polarised): 60 s (480 k-points) and 83 s (1,120 k-points) on 16 vCPUs (AMD EPYC).", "r²SCAN single point (20 atoms, 800 k-points, spin-polarised): 1.7 min on 16 vCPUs (AMD EPYC).", "Together these used 66 vCPU-minutes."]}}